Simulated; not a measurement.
{"formula": "TaRh2Zn", "space_group": "I4/mmm", "property": "relaxed structure and formation energy", "method": {"name": "r²SCAN", "program": "dft", "known_error": "On alloys and other crystals with few anions or none in our tests, it missed measured formation enthalpies by 0.05 eV per atom and volumes by 1.5% on average. Its competing phases and elements may have used one too. Put on one zero, their energies agreed within 0.13 meV per atom in nine of ten, but about one magnetic run in fifty ended in another state."}, "notes": ["A learned potential took the relaxation's first steps, and DFT finished it. No distortion of lower symmetry was looked for, except any that an order of spins or orbitals brings, so the crystal may be unstable against one.", "The values with spin–orbit coupling rest on a further run, with no atom moved. All the others leave it out.", "The hull is built from a list of measured and predicted phases of these elements, in the same method. Most of those were relaxed by a learned potential and then loosely by DFT, which in a few left the potential's cell as it was.", "In our tests the cohesive energies of 22 transition metals missed by 0.4 eV per atom on average, and a compound carries its elements' errors in proportion.", "The states at the Fermi level are averaged over about 0.1 eV.", "The formation energy is relative to bcc Ta, fcc Rh and hcp Zn."], "structure": {"cell": {"a": 4.097, "c": 6.914}, "sites": [["Ta", "2a", 0, 0, 0], ["Rh", "4d", 0, 0.5, 0.25], ["Zn", "2b", 0, 0, 0.5]], "relaxed_in": "r²SCAN", "before_relaxation": {"source": "a calculated one from the Open Quantum Materials Database", "space_group": "I4/mmm", "cell": {"a": 4.133, "c": 6.97}, "sites": [["Ta", "2a", 0, 0, 0], ["Rh", "4d", 0, 0.5, 0.25], ["Zn", "2b", 0, 0, 0.5]]}}, "values": {"formation_energy_eV_per_atom": -0.653, "energy_above_hull_meV_per_atom": 0, "cohesive_energy_eV_per_atom": 5.73, "band_gap_eV": 0.0, "states_at_fermi_level_per_eV_per_atom": 0.28, "unenhanced_sommerfeld_coefficient_mJ_per_K2_per_mol_of_atoms": 0.67, "density_g_per_cm3": 12.94, "volume_Å3_per_atom": 14.51, "magnetic_order": "none", "formation_energy_with_spin_orbit_eV_per_atom": -0.655, "band_gap_with_spin_orbit_eV": 0.0, "states_at_fermi_level_with_spin_orbit_per_eV_per_atom": 0.29, "dimensions_of_bonding": 3, "is_polar": false, "nearest_neighbours_Å": {"Rh–Zn": 2.68, "Ta–Rh": 2.68}, "neighbours": {"Ta": "8 Rh at 2.68 Å and 4 Zn at 2.90 Å [cuboctahedron]", "Rh": "4 Ta at 2.68 Å, 4 Zn at 2.68 Å and 4 Rh at 2.90 Å [cuboctahedron]", "Zn": "8 Rh at 2.68 Å and 4 Ta at 2.90 Å [cuboctahedron]"}, "lowest_mixture_of_other_formulas": [{"formula": "TaRh3Zn2", "space_group": "Cmmm", "share_of_atoms": 0.75, "formation_energy_eV_per_atom": -0.635, "structure_is_from": "Alexandria"}, {"formula": "TaRh2", "space_group": "I4_1/amd", "share_of_atoms": 0.15, "formation_energy_eV_per_atom": -0.633, "structure_is_from": "our own calculations"}, {"formula": "Ta3Rh", "space_group": "Pm-3n", "share_of_atoms": 0.1, "formation_energy_eV_per_atom": -0.364, "structure_is_by_analogy": true}], "energy_above_that_mixture_meV_per_atom": -46}, "notes_on_the_results": {"notes": ["Another structure of this formula, one from the Materials Project in space group Fm-3m, lies 51 meV per atom above the crystal.", "No lower state came from starting with parallel spins."]}, "run_times": {"relaxation_and_ground_state": ["The learned potential PET-MAD, first guess at the structure, which DFT may not use (4 atoms): 9 s on 4 vCPUs (Intel Xeon).", "r²SCAN single point, 4 runs (4 atoms): from 6 s (144 k-points, spin-polarised) to 8 s (600 k-points, spin-polarised, light settings) on 4 vCPUs (AMD EPYC), summing to 26 s.", "r²SCAN relaxation (4 atoms, 9×9×9 k-mesh, 7 steps): 28 s on 4 vCPUs (AMD EPYC).", "r²SCAN relaxation (4 atoms, 3,888 k-points, 5 steps): 14 s on 16 vCPUs (AMD EPYC).", "r²SCAN single point with band energies (4 atoms, 800 k-points, bands at 301 k-points): 14 s on 4 vCPUs (AMD EPYC).", "r²SCAN single point with density of states (4 atoms, 14×14×14 k-mesh): 15 s on 4 vCPUs (AMD EPYC).", "r²SCAN+SOC single point with density of states (4 atoms, 14×14×14 k-mesh): 15 s on 16 vCPUs (AMD EPYC).", "Together these used 14 vCPU-minutes."]}}